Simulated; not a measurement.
{"formula": "KV2SbO8", "space_group": "C2/m", "property": "Bader charges", "method": {"name": "r²SCAN, with Bader's analysis of the density", "program": "our DFT code", "known_error": "In our tests on over 100 crystals, our DFT code's and VASP's mean charges of an element differed by 0.01 e in the median, and by about 0.3 e at most, in perchlorates, where our DFT code's match a calculation with all the electrons."}, "notes": ["Sites are numbered by element in the order of the structure's list, and are given only where an element's atoms differ by 0.05 e or more.", "A Bader charge is not an oxidation state: in a salt it's usually smaller, and in an alloy it also counts how the atoms share the space.", "Our own script averages the atoms' charges, and gives any maximum of the density on a bond between two like atoms of a non-metal or metalloid to those atoms.", "The values leave out spin–orbit coupling.", "The remaining notes are on the crystal's structure and ground state.", "In a chromate or an alkali metal's vanadate, the gap in r²SCAN can be too wide, as four were by 15 to 23% in our tests."], "structure": {"cell": {"a": 8.741, "b": 5.643, "c": 7.747, "beta": 93.69}, "sites": [["K", "2a", 0, 0, 0], ["V", "4i", 0.3715, 0, 0.7047], ["Sb", "2c", 0, 0, 0.5], ["O", "4i", 0.224, 0, 0.5466], ["O", "4i", 0.3117, 0, 0.8965], ["O", "8j", 0.0181, 0.2412, 0.3185]], "relaxed_in": "r²SCAN", "starting_structure": "a calculated one from the Alexandria database"}, "values": {"mean_charges_e": {"K": 0.91, "V": 2.28, "Sb": 3.18, "O": -1.08}, "charges_of_unlike_sites_e": {"O1": -1.11, "O2": -0.88, "O3": -1.17}, "mean_basin_volumes_Å3": {"K": 20.6, "V": 7.7, "Sb": 8.7, "O": 17.4}}, "ground_state": {"method": "r²SCAN", "program": "our DFT code", "energy_above_hull_meV_per_atom": 0, "magnetic_order": "none"}, "notes_on_the_results": {"notes": ["The basins leave out 4% of the cell, where the density is under 0.001 electrons per bohr³."]}, "run_times": {"this_property": ["Our DFT code, r²SCAN single point with Bader charges (12 atoms, 196 k-points): 32 s on 4 vCPUs (Intel Xeon)."]}}